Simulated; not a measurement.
{"formula": "VNiPt2", "space_group": "P4/mmm", "property": "magnetocrystalline anisotropy and orbital moments", "method": {"name": "r²SCAN with spin–orbit coupling, in the projected form, by second variation, summed by tetrahedra", "program": "dft", "known_error": "On 20 ferromagnetic metals in our tests, given their measured structures and orders, it had the measured easy direction for 16 and the anisotropy constant within a factor of two for 10, but another order can reverse its sign. r²SCAN has no unique form for spins that can tilt. On 60 random magnets with small cells, in the DFT code but with smearing, older PAW data and coarser k-meshes, the spin–orbit part in its multicollinear form, which we trust less, differed from the projected form's by a median of 21%, and had the other sign for 6. In the projected form, second variation came within 10% of self-consistent runs for 56 of the 58 of those that had both."}, "notes": ["With so heavy an element, second variation can be a third off a self-consistent result.", "The anisotropy is for 0 K, and includes the dipolar energy. We haven't tested the orbital moments against measurements.", "The remaining notes are on the crystal's structure and ground state.", "r²SCAN can give a metal moments that are too large, or that the real one lacks, and can choose the wrong order."], "values": {"anisotropy_constant_MJ_per_m3": -1.33, "anisotropy_energy_meV_per_magnetic_atom": -0.45, "easy_plane_at_right_angles_to": "c", "direction_is_clear_of_the_k_point_error": true, "field_that_turns_it_out_of_the_plane_T": 14, "spin_magnetisation_T": 0.25, "orbital_moments_μB": {"spins along c": {"V": -0.016, "Ni": -0.004, "Pt": 0.053}, "spins along a": {"V": -0.014, "Ni": 0.002, "Pt": 0.05}}}, "structure": {"cell": {"a": 3.842, "c": 3.692}, "sites": [["V", "1a", 0, 0, 0], ["Ni", "1c", 0.5, 0.5, 0], ["Pt", "2e", 0, 0.5, 0.5]], "relaxed_in": "r²SCAN", "starting_structure": "a calculated one from the Alexandria database"}, "ground_state": {"method": "r²SCAN", "program": "dft", "energy_above_hull_meV_per_atom": 48, "magnetic_order": "ferrimagnetic"}, "notes_on_the_results": {"notes": ["Spin–orbit coupling is added to the collinear state by second variation. In r²SCAN the spin moments within atomic spheres are V 1.60, Ni −0.41, Pt −0.11 μB. The magnetic atoms are taken to be those of V.", "The spins lie in the plane at right angles to c. Along c they cost 0.45 meV per magnetic atom more, so K = −1.33 MJ/m³, to within about 0.17 from the k-points and how they are summed.", "In meV per magnetic atom, the energy along a less that along c is made of −0.343 from spin–orbit coupling in second variation with smearing, −0.118 from removing the smearing and +0.007 from the dipolar fields between the atoms (without a sample's shape). Half the change in each element's spin–orbit energy is V +0.099, Ni −0.290, Pt −0.140. That splits what two elements cause together equally between them, and would add up to the first part if second order were exact.", "Orbital moments are means over a site's atoms, projected on orthogonalised (Löwdin) atomic orbitals, in second variation, and positive where parallel to the atom's spin.", "As a magnet it has no easy axis, and so no magnetic hardness.", "The dipolar part is summed over the spin density of the run without spin–orbit coupling. It leaves out each atom's field on itself, taking an atom to be all the points that lie nearest to it.", "In its projected form, r²SCAN sees the spin density only along the direction that is being tested, so a tilt of the spins away from that direction has no exchange field.", "The finest k-mesh has 18,522 points. The directions' energies are summed on it by tetrahedra, which have no smearing but converge more slowly with the k-mesh. The density, the spin and orbital moments and the elements' shares have a Gaussian smearing of 0.1 eV. The PAW data and the cutoff, of 627 eV, are the defaults of the DFT code.", "The remaining notes are on the crystal's structure and ground state.", "The crystal lies 48 meV per atom above another structure of this formula, one from Alexandria in space group Pmmn."]}, "run_times": {"this_property": ["r²SCAN single point (4 atoms, 686 k-points, spin-polarised): 32 s on 4 vCPUs (Intel Xeon).", "NumPy and SciPy, dipolar sum over the spin density: 3 s on 4 vCPUs (Intel Xeon).", "r²SCAN single point with force-theorem magnetic anisotropy, continued from the converged state, 2 runs (4 atoms, 686 k-points, spin-polarised): 3.0 min (5,488-point k-mesh for the non-self-consistent bands) and 5.8 min (18,522-point k-mesh for the non-self-consistent bands) on 4 vCPUs (Intel Xeon).", "Together these used 38 vCPU-minutes."]}}